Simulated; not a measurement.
{"title": "On fluorinated bixbyite Y₂O₃(111), with 3.1 F per nm², one Y atom takes 2 CH₃ in exchange for the surface's halide", "sort": "ligand exchange", "process": "A model of a step in thermal atomic layer etching. Materials and reagents are varied systematically, so this pair needn't be a known or workable etch.", "surface": "fluorinated bixbyite Y₂O₃(111), with 3.1 F per nm². The reacting atom is one of the top Y atoms, chosen for its bonds to F. It starts with 3 O and 3 F as neighbours, of which no F is terminal.", "notation": "Each energy is that of its equation's right side less the left, so it's negative where energy is released. What isn't in square brackets is a gas.", "series": [{"series": "On fluorides and fluorinated surfaces, a metal atom takes 2 CH₃ in exchange for the surface's halide", "what_changes": "the surface", "here": "fluorinated bixbyite Y₂O₃(111), with 3.1 F per nm²"}, {"series": "On fluorinated bixbyite Y₂O₃(111), with 3.1 F per nm², one Y atom takes 2 of an anionic ligand in exchange for the surface's halide", "what_changes": "the ligand", "here": "CH₃"}, {"series": "On fluorinated bixbyite Y₂O₃(111), with 3.1 F per nm², one Y atom takes one CH₃ after another", "what_changes": "their number", "here": 2}], "method": {"slab": "The slab was cut from the bulk crystal, with 3 trilayers, of which the lowest is held. Some of the top layer's O were each exchanged for two F, at places that were sought with the learned potential PET-MAD and ranked in r²SCAN+rVV10. Its back has the same ending, which is held too. For this record DFT relaxed all but the 43 held atoms of the slab's 126 (Y₄₈O₆₆F₁₂), in a periodic cell of 14.97 by 14.97 Å at 120° (1.94 nm²) that is 27.5 Å high.", "dft": "Plane-wave PAW DFT in our DFT code, with a cutoff of 570 eV (around which the plane waves fade out), the Γ point alone, Gaussian smearing of 0.02 eV and a dipole correction. Each gas is one molecule in a box, at the same cutoff. Structures were converged on r²SCAN+rVV10's own forces, to 0.03 eV/Å unless a doubt says otherwise, by our optimiser, in which a learned potential only chooses the next point. Each energy is then a single point with a search for lower electronic states, magnetic ones included. The values in HSE06-D3(BJ), rev-vdW-DF2, RPBE and ωB97M-V are such single points on r²SCAN+rVV10's structures, and not those methods' own minima or saddles. RPBE has no dispersion term, so can put a state that dispersion binds, as it does a large adsorbed molecule, far too high.", "search": "Each changed surface was searched with the potential PET-MAD-S 1.6, learned from r²SCAN without spin, with D3(BJ) added, in 144 to 528 relaxations from random starts, short hot dynamics, ligands placed anew and hops of anions. Only forms in which every ligand is whole and bonded to the reacting atom, and no other metal atom has moved by over 1.6 Å, were counted. Those counts include a deeper search, from new starts and with more moves of anions, for the surface with 2 CH₃ on its Y atom and 2 F fewer and the surface without its Y atom and 3 F. The vacancy was also searched without the limit on moves, which found nothing over 0.1 eV below the given form. More starts were then made from these states' forms and their relatives' (with other ligands, or more or fewer, on this slab or a like one), and most were first relaxed and ranked with a second learned potential. Such a start led DFT to the given form of [the surface without its Y atom and 3 F]. This record's counts and times leave out that ranking, and the starts that weren't kept. Molecules' shapes and spins were searched with the learned potential OrbMol-v2. DFT relaxed the lowest one or few of each, and its own lowest is given. A lower form may exist."}, "known_errors": ["This sort missed our check against the temperatures at which chlorosilanes and TiCl₄ begin to etch fluoride powders, which tests only an order. Over 17 cases, the energy of an atom's whole removal from one flat face in r²SCAN+rVV10 put 28 of 38 like pairs (74%) in the measured order, where the mark was 75% and chance gives 50%. Those cases rest on seven slabs, and no other ligand or sort of surface was tested.", "A search with twice the effort and another seed led DFT to a form of one of the changed surfaces over 0.1 eV lower in 11 of 46 repeated cases (by up to 1.33 eV). Those repeats were made without any deeper search. On halides, slabs with 1.5 to 2.1 times the atoms changed 12 cases' energies by 0.076 eV on average (2.1% of their mean size), and by at most 0.22. VASP, on the same structures and where it found the same total moments, changed 26 cases' energies by 0.035 eV on average (1.3% of their mean size), and by at most 0.18. A finer k-mesh changed 24 cases' energies by 0.007 eV on average (0.2% of their mean size), and by at most 0.08.", "With two or more ligands on the atom, one search alone can miss a far lower form. ", "Molecules and crystals passed our check of the changes between like cases, against measured or tabulated enthalpies, which include the vibrations that these energies lack. r²SCAN+rVV10's mean errors, with their shares of the enthalpies' mean size, were 0.17 eV (5%) for 19 sublimations of halides, 0.10 eV (9%) for 13 gaseous dimers and adducts, 0.31 eV (33%) for 9 gas reactions that each exchange two to four F for Cl (half of it from InF₃ alone) and 0.33 eV (35%) for 4 reactions that form gaseous acetylacetonates. In the first two groups its values mostly lie above the enthalpies. On r²SCAN+rVV10's structures the four shares were 4, 8, 50 and 52% in HSE06-D3(BJ); 11, 10, 39 and 46% in rev-vdW-DF2; 43, 42, 41 and 53% in RPBE; 4, 5, 35 and 24% in ωB97M-V.", "Energies are electronic ones, extrapolated to no smearing, with no zero-point, thermal or entropy terms and no spin–orbit coupling. They hold for this slab and coverage, and the slab's size wasn't varied for this case.", "These are differences between minima. No barrier was calculated, nor any decomposition of the ligands, and each gas is the one written molecule, though some would condense or form larger ones."], "values": [{"quantity": "energy to take up the last ligand from its acid", "definition": "[the surface with 1 CH₃ on its Y atom and 1 F fewer] + CH₄ → [the surface with 2 CH₃ on its Y atom and 2 F fewer] + HF", "eV": {"r²SCAN+rVV10": 3.09, "HSE06-D3(BJ)": 2.9, "rev-vdW-DF2": 3.0, "RPBE": 3.13, "ωB97M-V": 3.01}, "agreement": "The 4 methods with dispersion agree on the sign, and span 0.19 eV, or 6% of r²SCAN+rVV10's value. RPBE, without dispersion, has the same sign as r²SCAN+rVV10."}, {"quantity": "energy for the atom to leave with its ligands", "definition": "[the surface with 2 CH₃ on its Y atom and 2 F fewer] → [the surface without its Y atom and 3 F] + YF(CH₃)₂", "eV": {"r²SCAN+rVV10": 7.92, "HSE06-D3(BJ)": 7.8, "rev-vdW-DF2": 7.06, "RPBE": 4.95, "ωB97M-V": 8.28}, "agreement": "The 4 methods with dispersion agree on the sign, and span 1.22 eV, or 15% of r²SCAN+rVV10's value. RPBE, without dispersion, has the same sign as r²SCAN+rVV10."}, {"quantity": "energy for the atom to leave as its plain halide", "definition": "[the starting surface] → [the surface without its Y atom and 3 F] + YF₃", "eV": {"r²SCAN+rVV10": 8.57, "HSE06-D3(BJ)": 8.31, "rev-vdW-DF2": 7.67, "RPBE": 5.84, "ωB97M-V": 8.84}, "agreement": "The 4 methods with dispersion agree on the sign, and span 1.17 eV, or 14% of r²SCAN+rVV10's value. RPBE, without dispersion, has the same sign as r²SCAN+rVV10."}, {"quantity": "energy of the whole removal from this site", "definition": "[the starting surface] + 2 CH₄ → [the surface without its Y atom and 3 F] + YF(CH₃)₂ + 2 HF", "eV": {"r²SCAN+rVV10": 14.06, "HSE06-D3(BJ)": 13.58, "rev-vdW-DF2": 13.04, "RPBE": 11.17, "ωB97M-V": 14.26}, "agreement": "The 4 methods with dispersion agree on the sign, and span 1.22 eV, or 9% of r²SCAN+rVV10's value. RPBE, without dispersion, has the same sign as r²SCAN+rVV10."}, {"quantity": "energy to take up the last ligand from another reagent", "definition": "[the surface with 1 CH₃ on its Y atom and 1 F fewer] + Al(CH₃)₃ → [the surface with 2 CH₃ on its Y atom and 2 F fewer] + AlF(CH₃)₂", "eV": {"r²SCAN+rVV10": 0.92, "HSE06-D3(BJ)": 0.87, "rev-vdW-DF2": 0.9, "RPBE": 1.07, "ωB97M-V": 0.89}, "agreement": "The 4 methods with dispersion agree on the sign, and span 0.05 eV, or 5% of r²SCAN+rVV10's value. RPBE, without dispersion, has the same sign as r²SCAN+rVV10."}, {"quantity": "energy of the whole removal from this site by that reagent", "definition": "[the starting surface] + 2 Al(CH₃)₃ → [the surface without its Y atom and 3 F] + YF(CH₃)₂ + 2 AlF(CH₃)₂", "eV": {"r²SCAN+rVV10": 9.72, "HSE06-D3(BJ)": 9.51, "rev-vdW-DF2": 8.84, "RPBE": 7.05, "ωB97M-V": 10.03}, "agreement": "The 4 methods with dispersion agree on the sign, and span 1.19 eV, or 12% of r²SCAN+rVV10's value. RPBE, without dispersion, has the same sign as r²SCAN+rVV10."}], "notes": ["In the search for the surface with 2 CH₃ on its Y atom and 2 F fewer, the learned potential met a form 0.13 eV below its own lowest, in which a ligand was no longer bonded to the reacting atom, and which DFT didn't calculate. That form was passed over, so the state may be metastable."], "states": {"about": "All of these are r²SCAN+rVV10's, unless a key names another method. An atom's number is its place in the cell, and a bonded neighbour is any atom within about 1.3 times the sum of the covalent radii. A slab's gap and edges are those of the whole thin slab at its k-points, surface states and underside included, so they aren't the material's own. Where a molecule has no bound empty level, its LUMO is a state of its box. The dipole is the whole cell's, and is positive where its positive end is on top. Numbers differ from state to state. Positions are those of the reacting atom, its ligands and their bonded neighbours, or of the atoms around a vacancy, with the vacuum along +z.", "each": [{"state": "the starting surface", "formula": "Y₄₈O₆₆F₁₂", "bonded_neighbours_Å": {"Y102": "O86 2.19, O85 2.19, O84 2.19, F121 2.33, F123 2.33, F122 2.33"}, "bonds_that_tie_it_to_the_surface_Å": {"Y102": [2.19, 2.19, 2.19, 2.33, 2.33, 2.33]}, "bader_charges_e": {"Y102": 2.26}, "gap_eV": {"r²SCAN+rVV10": 4.25, "HSE06-D3(BJ)": 5.17}, "band_edges_from_the_vacuum_eV": {"r²SCAN+rVV10": {"highest_filled": -6.06, "lowest_empty": -1.8}, "HSE06-D3(BJ)": {"highest_filled": -6.75, "lowest_empty": -1.59}}, "dipole_e_Å": 0.07, "positions_Å": "O84 9.13 14.06 12.33; O85 7.61 10.98 12.33; O86 5.71 13.84 12.33; Y102 7.48 12.96 13.26; F121 7.43 14.99 14.40; F122 9.27 11.99 14.40; F123 5.75 11.90 14.40"}, {"state": "the surface with 1 CH₃ on its Y atom and 1 F fewer", "formula": "Y₄₈CH₃O₆₆F₁₁", "bonded_neighbours_Å": {"Y102": "O86 2.18, O85 2.18, O84 2.20, F122 2.34, F121 2.34, C126 2.67"}, "bonds_that_tie_it_to_the_surface_Å": {"Y102": [2.18, 2.18, 2.2, 2.34, 2.34]}, "ligands'_bonds_to_metal_atoms_Å": ["CH₃: C126–Y99 2.73, C126–Y102 2.67, C126–Y109 2.73"], "rise_from_its_starting_place_Å": 0.0, "bader_charges_e": {"Y102": 2.22, "C126": -0.67, "sum over the ligands": -0.75}, "gap_eV": {"r²SCAN+rVV10": 4.26, "HSE06-D3(BJ)": 5.17}, "dipole_e_Å": 0.09}, {"state": "the surface with 2 CH₃ on its Y atom and 2 F fewer", "formula": "Y₄₈C₂H₆O₆₆F₁₀", "bonded_neighbours_Å": {"Y102": "O85 2.18, O84 2.19, O86 2.19, F121 2.35, C129 2.70, C125 2.71"}, "bonds_that_tie_it_to_the_surface_Å": {"Y102": [2.18, 2.19, 2.19, 2.35]}, "ligands'_bonds_to_metal_atoms_Å": ["CH₃: C125–Y99 2.72, C125–Y102 2.71, C125–Y109 2.72", "CH₃: C129–Y100 2.73, C129–Y102 2.70, C129–Y110 2.76"], "rise_from_its_starting_place_Å": 0.01, "bader_charges_e": {"Y102": 2.18, "C125": -0.66, "C129": -0.64, "sum over the ligands": -1.5}, "gap_eV": {"r²SCAN+rVV10": 4.26, "HSE06-D3(BJ)": 5.17}, "band_edges_from_the_vacuum_eV": {"r²SCAN+rVV10": {"highest_filled": -6.03, "lowest_empty": -1.77}, "HSE06-D3(BJ)": {"highest_filled": -6.72, "lowest_empty": -1.55}}, "dipole_e_Å": 0.09, "positions_Å": "O84 9.13 14.05 12.33; O85 7.62 10.98 12.34; O86 5.71 13.82 12.34; Y99 5.62 9.85 13.20; Y100 11.10 12.91 13.19; Y102 7.49 12.95 13.27; Y109 3.83 13.11 13.53; Y110 9.18 9.71 13.54; F121 7.43 15.01 14.40; C125 5.73 11.86 15.03; H126 4.74 11.60 15.43; H127 6.38 11.14 15.54; H128 5.97 12.81 15.56; C129 9.30 12.03 15.04; H130 8.99 12.95 15.56; H131 8.70 11.27 15.59; H132 10.31 11.86 15.45"}, {"state": "CH₄", "formula": "CH₄", "bonded_neighbours_Å": {"H1": "C2 1.09"}, "bader_charges_e": {"H1": -0.01, "C2": 0.02}}, {"state": "HF", "formula": "HF", "bonded_neighbours_Å": {"H1": "F2 0.92"}, "bader_charges_e": {"H1": 0.72, "F2": -0.72}}, {"state": "the surface without its Y atom and 3 F", "formula": "Y₄₇O₆₆F₉", "other_starts_relaxed_by_dft_lie_higher_by_eV": [0.17, 0.38, 0.61], "bonded_neighbours_Å": {"O85": "Y109 2.07, Y61 2.15, Y99 2.30", "O84": "Y110 2.07, Y59 2.15, Y100 2.30", "O86": "Y108 2.07, Y60 2.15, Y101 2.31", "F121": "Y109 2.23, Y100 2.24", "F122": "Y108 2.23, Y99 2.24", "F120": "Y110 2.23, Y101 2.24", "Y110": "O84 2.07, O117 2.23, O88 2.24, O92 2.28, F120 2.23", "Y108": "O86 2.07, O119 2.23, O89 2.23, O90 2.28, F122 2.23"}, "gap_eV": {"r²SCAN+rVV10": 3.64, "HSE06-D3(BJ)": 4.48}, "dipole_e_Å": 0.29, "positions_Å": "O84 9.35 14.15 12.23; O85 7.58 10.74 12.23; O86 5.52 13.98 12.23; Y108 4.05 13.18 13.46; Y110 9.39 15.81 13.46; F120 7.50 15.48 14.60; F121 9.66 11.68 14.60; F122 5.29 11.71 14.60"}, {"state": "YF(CH₃)₂", "formula": "YC₂H₆F", "bonded_neighbours_Å": {"Y1": "F2 1.98, C7 2.34, C3 2.34"}, "bader_charges_e": {"Y1": 2.09, "F2": -0.77, "C3": -0.56, "C7": -0.56}, "homo_lumo_gap_eV": {"r²SCAN+rVV10": 3.39, "HSE06-D3(BJ)": 3.87}, "positions_Å": "Y1 9.18 7.76 8.42; F2 9.07 7.40 6.47; C3 7.17 7.32 9.52; H4 7.25 7.40 10.62; H5 6.42 8.06 9.23; H6 6.72 6.34 9.32; C7 9.81 9.96 8.89; H8 10.17 10.09 9.92; H9 10.57 10.38 8.23; H10 8.93 10.61 8.80"}, {"state": "YF₃", "formula": "YF₃", "bonded_neighbours_Å": {"Y1": "F2 1.99, F4 1.99, F3 1.99"}, "bader_charges_e": {"Y1": 2.32, "F4": -0.77}}, {"state": "Al(CH₃)₃", "formula": "AlC₃H₉", "bonded_neighbours_Å": {"Al1": "C2 1.95, C10 1.95, C6 1.95"}, "bader_charges_e": {"Al1": 2.35, "C10": -0.75}}, {"state": "AlF(CH₃)₂", "formula": "AlC₂H₆F", "bonded_neighbours_Å": {"Al1": "F2 1.66, C3 1.94, C7 1.94"}, "bader_charges_e": {"Al1": 2.41, "F2": -0.89, "C7": -0.77}}]}, "run_times": ["r²SCAN+rVV10 relaxation in our DFT code, with the learned potential PET-MAD choosing the steps, 9 runs (122 to 132 atoms): 54 to 177 s each on 16 vCPUs (AMD EPYC, AMD EPYC 9755, Intel Xeon).", "r²SCAN+rVV10 single point in our DFT code, with a search for lower electronic states, 9 runs (122 to 132 atoms): 121 to 283 s each on 16 vCPUs (AMD EPYC, AMD EPYC 9755, Intel Xeon).", "search for low forms with the learned potential PET-MAD and D3(BJ), 7 runs (122 to 132 atoms): 993 to 3,269 s each on 16 vCPUs (AMD EPYC, Intel Xeon).", "search for low forms with the learned potential PET-MAD and D3(BJ) (126 atoms): 2,419 s on 32 vCPUs (AMD EPYC).", "rev-vdW-DF2 single point in our DFT code, with a search for lower electronic states, 4 runs (122 to 132 atoms): 57 to 161 s each on 16 vCPUs (AMD EPYC, AMD EPYC 9755).", "RPBE single point in our DFT code, with a search for lower electronic states, 4 runs (122 to 132 atoms): 54 to 110 s each on 16 vCPUs (AMD EPYC, AMD EPYC 9755, Intel Xeon).", "HSE06-D3(BJ) single point in our DFT code, with a search for lower electronic states, 2 runs (126 to 129 atoms): 22 to 28 s each on one H200.", "ωB97M-V single point in our DFT code, with a search for lower electronic states, 2 runs (126 to 129 atoms): 46 to 66 s each on one H200.", "HSE06-D3(BJ) single point in our DFT code, with a search for lower electronic states (132 atoms): 798 s on 16 vCPUs (Intel Xeon).", "a run of our DFT code that needed more memory (132 atoms): 589 s on 16 vCPUs (AMD EPYC).", "ωB97M-V single point in our DFT code, with a search for lower electronic states (132 atoms): 2,918 s on 32 vCPUs (AMD EPYC 9755).", "search for a molecule's low forms with the learned potential OrbMol-v2, 6 runs (2 to 13 atoms): 12 to 18 s each on 8 vCPUs (AMD EPYC, Intel Xeon).", "r²SCAN+rVV10 relaxation of a molecule in our DFT code, with the learned potential OrbMol-v2 choosing the steps, 6 runs (2 to 13 atoms): 12 to 36 s each on 16 vCPUs (AMD EPYC).", "r²SCAN+rVV10 single point of a molecule in our DFT code, with a search for lower electronic states, 6 runs (2 to 13 atoms): 32 to 57 s each on 8 vCPUs (AMD EPYC).", "rev-vdW-DF2 single point of a molecule in our DFT code, with a search for lower electronic states, 6 runs (2 to 13 atoms): 18 to 49 s each on 8 vCPUs (AMD EPYC).", "RPBE single point of a molecule in our DFT code, with a search for lower electronic states, 6 runs (2 to 13 atoms): 9 to 19 s each on 8 vCPUs (AMD EPYC).", "HSE06-D3(BJ) single point of a molecule in our DFT code, with a search for lower electronic states, 5 runs (2 to 13 atoms): 19 to 41 s each on 8 vCPUs (AMD EPYC).", "ωB97M-V single point of a molecule in our DFT code, with a search for lower electronic states, 3 runs (2 to 5 atoms): 66 to 103 s each on 8 vCPUs (AMD EPYC).", "HSE06-D3(BJ) single point in our DFT code, with a search for lower electronic states (122 atoms): 22 s on one H100.", "ωB97M-V single point in our DFT code, with a search for lower electronic states (122 atoms): 58 s on one H100.", "HSE06-D3(BJ) single point of a molecule in our DFT code, with a search for lower electronic states (10 atoms): 10 s on one H200.", "ωB97M-V single point of a molecule in our DFT code, with a search for lower electronic states, 3 runs (10 to 13 atoms): 18 to 19 s each on one H200.", "a run of our DFT code that needed more memory, 2 runs (10 to 13 atoms): 31 to 49 s each on 8 vCPUs (AMD EPYC)."]}